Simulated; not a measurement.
{"formula": "Mg2TiAu3", "space_group": "P4/mmm", "property": "magnetic ground state among collinear orders", "method": {"name": "r²SCAN", "program": "our DFT code", "known_error": "On metals with no moment on V to Ni or in an f shell in our tests, it told rightly whether a magnet has a net moment or is an antiferromagnet in 4 of 7, gave moments to 7 of 18 that have no magnetic order, and made weak magnets' moments several times too large. Its competing phases and elements may have used any of our builds. Put on one zero, their energies agreed within 0.13 meV per atom in nine of ten, but about one magnetic run in fifty ended in another state."}, "notes": ["The moments are spins alone, and a site's is that within a sphere whose radius is about 0.4 of its atom's shortest bond.", "A label such as Au2 counts that element's sites, in the structure's order.", "The values with spin–orbit coupling rest on a further run, with no atom moved and the spins started along c. All the others leave it out.", "r²SCAN can give a metal moments that are too large, or that the real one lacks, and can choose the wrong order."], "caution": "Some of these results are doubtful; see the notes after them.", "structure": {"cell": {"a": 3.149, "c": 10.489}, "sites": [["Mg", "2g", 0, 0, 0.3333], ["Ti", "1a", 0, 0, 0], ["Au", "1d", 0.5, 0.5, 0.5], ["Au", "2h", 0.5, 0.5, 0.1655]], "relaxed_in": "r²SCAN", "starting_structure": "a calculated one from the Alexandria database"}, "values": {"magnetic_order": "antiferromagnetic", "kind_of_order_is_decided_in_this_method": true, "net_moment_μB_per_formula_unit": 0.0, "site_moments_μB": {"Ti": [0.8, -0.8], "Au2": [0.03, -0.03]}, "with_spin_orbit": {"sizes_of_spin_moments_μB": {"Ti": 0.82}}, "without_it_on_the_same_k_points": {"sizes_of_spin_moments_μB": {"Ti": 0.84}}, "list_of_orders": [{"order": "parallel spins", "energy_meV_per_magnetic_atom": 0}, {"order": "the ground state's order (spins opposed in none of the Ti–Ti pairs at 3.15 Å, none at 4.46 Å and all at 10.45 Å)", "energy_meV_per_magnetic_atom": 1.8}, {"order": "spins opposed in 1/4 of the Ti–Ti pairs at 3.15 Å, half at 4.46 Å and none at 10.45 Å", "energy_meV_per_magnetic_atom": 31}, {"order": "spins opposed in half of the Ti–Ti pairs at 3.15 Å, half at 4.46 Å and none at 10.45 Å", "energy_meV_per_magnetic_atom": 57}, {"order": "spins opposed in all of the Ti–Ti pairs at 3.15 Å, none at 4.46 Å and all at 10.45 Å (0.6 μB on Ti)", "energy_meV_per_magnetic_atom": 134}]}, "ground_state": {"method": "r²SCAN", "program": "our DFT code", "energy_above_hull_meV_per_atom": 21}, "repeats": [{"of": "relaxation and ground state", "report": ["VASP relaxed Mg₂TiAu₃ again in r²SCAN, from our DFT code's structure but with its own starting spins, with VASP's own PAW files and energies of the elements. Our DFT code's values are in brackets.", "It has space group P4/mmm, with a = 3.157 Å (3.149 Å), c = 10.410 Å (10.489 Å), and no atom shifted by more than 0.011 Å within the cell.", "Formation energy: −0.551 eV per atom (−0.545).", "Volume: 17.29 Å³ per atom (17.33).", "Gap: 0.00 eV (0.00).", "Net moment: 1.16 μB per formula unit (0.00).", "Largest site moment: 0.86 μB (0.80).", "Magnetism: undecided, since the lowest states are too close to rank with confidence. One has opposed spins and no net moment, and the results here are for another, which is ferromagnetic, with a net moment of 1.16 μB per formula unit (μ₀M = 0.130 T). The moments within atomic spheres, whose radii are about 0.4 of each atom's shortest bond and so grow with it, are Ti 0.86, Au2 0.03 μB.", "This is the lowest state found from nine collinear starts. On the structure relaxed from parallel spins, rougher runs with fewer k-points give the states these energies in meV per Ti, by the share of Ti–Ti pairs that are opposed: parallel, 0; none at 3.15 Å, none at 4.45 Å and all at 10.48 Å, +4.7; 1/4 at 3.15 Å, half at 4.45 Å and none at 10.48 Å, +24; half at 3.15 Å, half at 4.45 Å and none at 10.48 Å, +50; all at 3.15 Å, none at 4.45 Å and none at 10.48 Å, +132. With each relaxed and with the full k-points, the best other state lies 6.1 meV per Ti higher. The list leaves out further states, from +59 up."], "run_times": {"this_calculation": ["VASP, r²SCAN single point, 8 runs (light settings): from 55 s (6 atoms, 50 k-points, spin-polarised) to 17 min (12 atoms, 192 k-points, spin-polarised) on 4 vCPUs, summing to 57 min.", "VASP, r²SCAN single point, 8 runs (spin-polarised): from 3.0 min (6 atoms, 512 k-points) to 52 min (24 atoms, 128 k-points) on 16 vCPUs, summing to 2.0 h.", "The learned potential PET-OMat, finite-difference Hessian to precondition DFT's relaxation, 5 runs: from 7 s (6 atoms) to 12 s (24 atoms) on 4 vCPUs (AMD EPYC), summing to 48 s.", "VASP, r²SCAN relaxation, 3 runs (spin-polarised): from 2.6 min (6 atoms, 196 k-points, 2 steps) to 17 min (12 atoms, 256 k-points, 2 steps) on 16 vCPUs (AMD EPYC), summing to 27 min.", "VASP, r²SCAN relaxation, 2 runs (24 atoms, spin-polarised): 39 min (60 k-points, 5 steps) and 71 min (128 k-points, 3 steps) on 32 vCPUs (AMD EPYC).", "VASP, r²SCAN single point with band energies (6 atoms, 512 k-points, bands at 130 k-points, spin-polarised): 6.6 min on 16 vCPUs (AMD EPYC).", "Together these used 103 vCPU-hours."]}}], "notes_on_the_results": {"notes": ["By their coarse meshes of k-points, the list's energies can be several meV off.", "Spins are parallel out to 9.96 Å, and opposed in all of the Ti–Ti pairs at 10.49 Å and in all at 10.95 Å. The spins form alternating (001) layers, 10.5 Å apart.", "This is the lowest state found from nine collinear starts. The list's distances and energies, per Ti, are from rougher runs with fewer k-points, on the structure relaxed from parallel spins. With the two compared states relaxed and with the full k-points, this state lies 5.0 meV per Ti below parallel spins. The list leaves out further states, from +59 up."]}}